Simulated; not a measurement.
{"formula": "Mn3TiO8", "space_group": "P6_3mc", "property": "effective masses", "method": {"name": "r²SCAN+U without spin–orbit coupling or phonons, as the bare bands' conductivity masses, averaged over each edge's carriers at 300 K", "program": "The DFT code and BoltzTraP2 26.3.1", "known_error": "We have no test on magnets, whose masses depend strongly on the functional and the U."}, "notes": ["A carrier's mass is the harmonic mean over directions.", "The distance to the next band is the least at one k-point, among the states within 0.1 eV of the edge.", "A density-of-states mass is that of one band with both spins which would hold as many carriers.", "The moments are held in their order, which a real crystal may have lost at 300 K. Another order, even of nearly the same energy, can halve or double a heavy mass.", "These masses can depend strongly on the U, and with the same U two codes differed by a quarter in one of our tests. Real carriers in such a crystal may hop as small polarons, which are left out.", "The remaining notes are on the crystal's structure and ground state.", "In our tests on oxides, the gap in r²SCAN with a U missed measured ones by 0.5 eV on average, and was about as often too wide as too narrow.", "r²SCAN+U can choose the wrong magnetic order, or give one to a crystal that really has none."], "caution": "The crystal's structure or ground state is in some doubt; see the notes after the results.", "structure": {"cell": {"a": 5.686, "c": 8.936}, "sites": [["Mn", "6c", 0.1681, 0.8319, 0], ["Ti", "2b", "1/3", "2/3", 0.2821], ["O", "2a", 0, 0, 0.1032], ["O", "2b", "1/3", "2/3", 0.8908], ["O", "6c", 0.1653, 0.8347, 0.3874], ["O", "6c", 0.4805, 0.5195, 0.1206]], "relaxed_in": "r²SCAN+U (U = 1.7 eV on Mn and 1.4 eV on Ti)", "starting_structure": "a calculated one from the Alexandria database"}, "values": {"electron_mass_mₑ": 2.4, "electron_masses_by_direction_mₑ": {"in the ab plane": 2.5, "along c": 2.1}, "electron_density_of_states_mass_mₑ": 3.2, "effective_density_of_conduction_states_at_300_K_per_cm3": 1.4e+20, "conduction_bottom_at": "M", "distance_to_the_next_conduction_band_of_its_spin_eV": 0.01, "distance_to_the_conduction_bottom_of_the_other_spin_eV": 0.36, "hole_mass_mₑ": 3.0, "hole_masses_by_direction_mₑ": {"in the ab plane": 3.2, "along c": 2.6}, "hole_density_of_states_mass_mₑ": 4.1, "effective_density_of_valence_states_at_300_K_per_cm3": 2.1e+20, "valence_top_at": "K", "distance_to_the_next_valence_band_of_its_spin_eV": 0.0, "distance_to_the_valence_top_of_the_other_spin_eV": 0.35}, "ground_state": {"method": "r²SCAN+U", "program": "dft", "energy_above_hull_meV_per_atom": 49, "magnetic_order": "ferromagnetic"}, "notes_on_the_results": {"notes": ["The remaining notes are on the crystal's structure and ground state.", "Learned potentials relaxed some other structures of this formula and put them higher, and DFT didn't calculate them, so one may still be lower."]}, "run_times": {"this_property": ["r²SCAN+U single point with band energies, 8 runs (24 atoms, 294 k-points, spin-polarised): from 17 s (bands at 1 k-point) to 1.7 min (bands at 178 k-points) on 16 vCPUs (AMD EPYC), summing to 7.9 min.", "BoltzTraP2, band interpolation and Boltzmann transport (24 atoms, 19 bands, 221 irreducible k-points): 11 s on 4 vCPUs (AMD EPYC).", "Together these used 2.1 vCPU-hours."]}}